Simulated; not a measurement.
{"formula": "Cd2Sb3I", "space_group": "C2/c", "property": "orbital make-up of the electronic states", "method": {"name": "r²SCAN+rVV10, with Löwdin's projections of the states", "program": "our DFT code", "known_error": "In our tests on 61 crystals, our DFT code and VASP agreed within 0.05 eV on a centre and 1 point on a share nine times in ten, but another choice of orbitals often changes a share by 10 to 60% of itself, and typically moves a centre by 0.1 eV, or by 0.3 for an early metal's d and 0.7 for a metal's p."}, "notes": ["Our DFT code projects the states on free atoms' orbitals, made orthogonal by Löwdin's method, and our own script averages over energy, so counts and shares are approximate.", "A shell's centre is the mean energy of the middle 80% of its filled states, over all its element's atoms, and its marks are the means around their 10% and 90% points. Its count includes its share of the bonds, so a formally empty shell has one too.", "In our tests against measurement (in arXiv:1505.05245 and arXiv:2007.11150), r²SCAN put the d states of Zn and Cd 1.6 to 3.2 eV too high.", "Energies are from the valence-band top, and states are counted down to −17 eV. A shell may have gaps between its marks, so its centre is a mean and needn't be a level. Weight in a distant band can pull a mark far out, and the centre too.", "The shares of the highest filled and the lowest empty state are means over any states that are degenerate with them. Those within 0.3 eV can differ, since a flatter band nearby can outweigh that state.", "The rest of the states lies in shells that aren't named, such as most elements' outer s, or in no orbital, as between the atoms. Most metals' empty p shells aren't projected on, so their neighbours' counts and shares take in part of that weight.", "These states are calculated without spin–orbit coupling, which would split I 5p and Sb 5p.", "The remaining notes are on the crystal's structure and ground state.", "Without spin–orbit coupling, a narrow gap in r²SCAN+rVV10 of a compound of Sb, Te, Hg or Tl can be too wide as well as too narrow."], "structure": {"cell": {"a": 8.874, "b": 10.346, "c": 8.781, "beta": 101.32}, "sites": [["Cd", "8f", 0.2353, 0.1461, 0.296], ["Sb", "4e", 0, 0.7745, 0.25], ["Sb", "8f", 0.1422, 0.0484, 0.9786], ["I", "4e", 0, 0.3536, 0.25]], "relaxed_in": "r²SCAN+rVV10", "starting_structure": "a calculated one, made by putting other elements into a structure from the Materials Project or the Crystallography Open Database and relaxing it with the learned potential PET-OMat"}, "values": {"filled_shells": {"Cd 4d": {"electrons_per_atom": 10.0, "centre_eV": -8.48, "lower_mark_eV": -8.8, "upper_mark_eV": -8.1}, "Sb 5s": {"electrons_per_atom": 1.8, "centre_eV": -8.82, "lower_mark_eV": -11.0, "upper_mark_eV": -4.5}, "Sb 5p": {"electrons_per_atom": 3.6, "centre_eV": -2.18, "lower_mark_eV": null, "upper_mark_eV": -0.5}, "I 5p": {"electrons_per_atom": 5.6, "centre_eV": -2.33, "lower_mark_eV": -4.0, "upper_mark_eV": -1.1}}, "shares_within_0.3_eV_of_the_valence_band_top_percent": {"Sb 5p": 81, "I 5p": 7, "Sb 5s": 2, "Cd 4d": 2, "the rest": 8}, "shares_within_0.3_eV_of_the_conduction_band_bottom_percent": {"Sb 5p": 39, "Sb 5s": 17, "I 5p": 6, "the rest": 37}, "shares_of_the_highest_filled_state_percent": {"Sb 5p": 87, "Cd 4d": 2, "Sb 5s": 1, "I 5p": 1, "the rest": 8}, "shares_of_the_lowest_empty_state_percent": {"Sb 5p": 38, "Sb 5s": 18, "I 5p": 6, "the rest": 38}}, "ground_state": {"method": "r²SCAN+rVV10", "program": "our DFT code", "energy_above_hull_meV_per_atom": 0, "magnetic_order": "none"}, "notes_on_the_results": {"notes": ["Part of Sb 5p lies far down, among the s bands, which pull its lower mark down to −6.2 eV, so that isn't given as a value."]}, "run_times": {"this_property": ["Our DFT code, r²SCAN+rVV10 single point with density of states (12 atoms, 48 k-points, 567-point k-mesh for the density of states): 75 s on 16 vCPUs (Intel Xeon)."]}}